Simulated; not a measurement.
{"formula": "PmCuOS", "space_group": "P4/nmm", "property": "Bader charges", "method": {"name": "r²SCAN, with Bader's analysis of the density", "program": "our DFT code", "known_error": "In our tests on ten compounds of lanthanides with 4f in the core, our DFT code's charge on the lanthanide was 0.03 to 0.08 e higher than VASP's, and no other element's differed by more."}, "notes": ["A Bader charge is not an oxidation state: in a salt it's usually smaller, and in an alloy it also counts how the atoms share the space.", "Our own script averages the atoms' charges, and gives any maximum of the density on a bond between two like atoms of a non-metal or metalloid to those atoms.", "The remaining notes are on the crystal's structure and ground state.", "Pm is calculated as trivalent, with its 4f electrons held in the core, so their moment and levels are left out. Its PAW file is pslibrary's, regenerated with an added f projector that was set by agreement with VASP.", "r²SCAN puts Cu's and Ag's filled d levels too high, so such a compound's gap is typically 0.6 to 1.1 eV too narrow, and can close."], "values": {"mean_charges_e": {"Pm": 2.1, "Cu": 0.43, "O": -1.37, "S": -1.16}, "mean_basin_volumes_Å3": {"Pm": 16.5, "Cu": 12.6, "O": 12.4, "S": 22.6}}, "structure": {"origin_choice": 2, "cell": {"a": 3.901, "c": 8.426}, "sites": [["Pm", "2c", 0.25, 0.25, 0.3559], ["Cu", "2a", 0.75, 0.25, 0], ["O", "2b", 0.75, 0.25, 0.5], ["S", "2c", 0.25, 0.25, 0.8341]], "relaxed_in": "r²SCAN", "starting_structure": "a calculated one from the Open Quantum Materials Database"}, "ground_state": {"method": "r²SCAN", "program": "our DFT code", "energy_above_hull_meV_per_atom": 11, "magnetic_order_without_4f_moments": "none"}, "run_times": {"this_property": ["Our DFT code, r²SCAN single point with Bader charges (8 atoms, 294 k-points): 29 s on 4 vCPUs (Intel Xeon)."]}}